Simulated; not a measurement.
{"what": "Modifying a surface, as before an etch: added Cl, on bare Ag(100)", "coverage": "1 Cl atom in the cell, which is 0.8 per nm², or 1/16 for each (1×1) cell of the unreconstructed face", "series": "The coverage changes, through 1, 4, 8, 12, 16 and 24 in the cell.", "method": "Plane-wave PAW DFT in our DFT code, with a smooth cutoff centred on 570 eV, a Γ-centred 3×3 mesh, a dipole correction, and Gaussian smearing of 0.2 eV, extrapolated to zero. Slabs and gases were relaxed in r²SCAN+rVV10. RPBE and rev-vdW-DF2 are single points on the r²SCAN+rVV10 structures and lattice, and of those only rev-vdW-DF2 has dispersion. The cell keeps the untreated lattice, so a modified layer can be strained. Energies have no zero-point, thermal or spin–orbit terms, and none is a barrier. Each slab's energy had a search for lower electronic states, spin-polarised ones included. Each gas is the lowest of a few shapes, in each functional's own lowest spin, which needn't be the measured ground state.", "starting_surface": "Ag₈₀, over 132.9 Å². The slab was cut from the bulk crystal, with 5 atomic layers. The lowest 2 are held at the bulk's places.", "search": "Basin hopping with short anneals, on the learned potentials PET-MAD-XS and PET-MAD-S (1.6), which have no spin, tried 6,993 structures, with the added atoms on the surface, in its bonds and beneath it. The lowest structures with other added elements were also tried here, first on a learned potential. The surface's own atoms could move, but none was added or lost. A structure didn't count if a molecule had come off, if two like added atoms had bonded, if one lay among the held atoms, or if it stood over 6 Å above the starting top. DFT calculated 3 of them and relaxed 2, with PET-MAD-S choosing the optimiser's steps. DFT ranked them without spin, apart from the few that had a search for lower states. The lowest in this cell needn't be the real surface's form, nor one that it can reach.", "known_errors": "This kind's check against measurements passed for structures, and missed for energies and levels. In r²SCAN+rVV10, 25 bond lengths of adatoms on metals, Si and Ge were off by a mean 1.3% (0.03 Å), and the commonest site was right in all 30 layers, though for I on Ni(100) the lowest structure was a rebuilt one, and not the measured overlayer. It overbound H, O, Cl and I on metals by a mean 12% of the bond to the free atom (0.41 eV in 14 cases, against a mark of 8%), and by 28% in the four with a halogen. On those 14, rev-vdW-DF2 erred by 12% and RPBE by 5%. They take the lowest calculated coverage, which can be below the measured one. In r²SCAN+rVV10, eight changes of a work function, ionisation energy or electron affinity were off by a mean 38% (0.51 eV, against a mark of 25%), and 11 of 12 measured signs were right. The largest error was 87% (2.6 eV), for O on diamond, where the search found a rebuilt layer that the real surface needn't have. Against nine measured enthalpies of reactions among main-group gases, the bare electronic energies were off by a mean 2% (0.16 eV) in r²SCAN+rVV10, 8% in RPBE, 5% in rev-vdW-DF2 and 2% in HSE06. Against four of tungsten's fluorides, which also lack spin–orbit coupling, r²SCAN+rVV10 overbound by a mean 7% (0.9 eV). Removal energies haven't been checked against measurements, and aren't etch rates. They can jump by several eV between coverages, with how well the hole heals. Of about 1,600 whose remaining atoms another calculation also reached, a fifth were over 10% lower with the rest in its lowest known form. RPBE's removal energies can be far below the others'. In one test each on Si, TiN and HfO₂, relaxing the slabs in RPBE at its own volume raised them by 1, 5 and 19% (up to 0.65 eV), which closed under a fifth of that difference. A second search, twice as hard and from another seed, ended over 0.05 eV a cell above or below the first in 3 of 78 plain overlayers, and in 33 of 76 rebuilt layers. Those 33 differed by a median 3% of the mean reaction energy (0.04 eV), and four by over 10%. On the same structures and one k-point, VASP differed from our DFT code by a mean 0.7% in both 173 reaction energies (0.01 eV) and 100 removal energies (0.03 eV).", "lowest_structure_in_r²SCAN+rVV10": "The added atoms lie on the surface, and break none of its back bonds.", "reaction_energies_eV (negative is downhill)": [{"reaction": "1/2 Cl₂(g) → Cl(surface)", "mean_from_the_starting_surface": {"r²SCAN+rVV10": -2.17, "RPBE": -1.37, "rev-vdW-DF2": -1.78}, "methods_on_its_sign": "they agree"}, {"reaction": "Cl(g) → Cl(surface)", "mean_from_the_starting_surface": {"r²SCAN+rVV10": -3.48, "RPBE": -2.66, "rev-vdW-DF2": -3.19}, "methods_on_its_sign": "they agree"}, {"reaction": "HCl(g) → Cl(surface) + 1/2 H₂(g)", "mean_from_the_starting_surface": {"r²SCAN+rVV10": -1.21, "RPBE": -0.46, "rev-vdW-DF2": -0.92}, "methods_on_its_sign": "they agree"}], "taking_off_an_atom": {"about": "The energy to take one atom of the surface into the gas, alone or with ligands from within 5 Å. PET-MAD-S ranked up to 12 unlike atoms that have enough within that reach, mostly with only their own and the nearest others, and DFT relaxed what the easiest of those left behind. That had no further search, so each value is an upper bound on its reaction's energy in this cell. A lone atom was taken from a modified site. Bonds and moves are net changes, since a like atom can drop into the hole. Only these products were tried.", "from_this_surface": [{"leaves_as": "Ag(g)", "its_unpaired_electrons_in_r²SCAN+rVV10": 1, "energy_eV": {"r²SCAN+rVV10": 3.57, "RPBE": 2.19, "rev-vdW-DF2": 3.1}, "methods_on_the_sign": "they agree", "bonds_cut": {"Ag–Ag": 8, "Ag–Cl": 1}, "atoms_tried": 1, "largest_move_of_the_rest_Å": 0.17}, {"leaves_as": "AgCl(g)", "its_unpaired_electrons_in_r²SCAN+rVV10": 0, "energy_eV": {"r²SCAN+rVV10": 3.87, "RPBE": 2.02, "rev-vdW-DF2": 3.24}, "methods_on_the_sign": "they agree", "bonds_cut": {"Ag–Ag": 8, "Ag–Cl": 3}, "its_ligands": "It had 1 of its 1 ligand already.", "atoms_tried": 2, "largest_move_of_the_rest_Å": 0.08}], "from_the_starting_surface": [{"leaves_as": "Ag(g)", "its_unpaired_electrons_in_r²SCAN+rVV10": 1, "energy_eV": {"r²SCAN+rVV10": 3.69, "RPBE": 2.36, "rev-vdW-DF2": 3.23}, "methods_on_the_sign": "they agree", "bonds_cut": {"Ag–Ag": 8}, "atoms_tried": 1, "largest_move_of_the_rest_Å": 0.04}]}, "the_modified_layer": {"about": "All in r²SCAN+rVV10, as means over each group. For the surface's own atoms, two numbers are the values before and after the modification. Bonds are judged by distance. A back bond joins two of the starting surface's atoms, other than H and terminal groups, and counts as broken once it's 25% longer or another atom has gone into it. ICOHP (more negative for a stronger covalent bond, and not a bond energy) and the bond order ICOBI come from our DFT code's own, still provisional projection, and compare only between bonds of the same elements. Bader's charges are left out where their basins are in doubt. Löwdin's depend on the projection, and show only trends.", "added_atoms": [{"atoms": "1 Cl, bonded to 4 Ag", "height_over_those_Å": 1.76, "Bader_charge_e": -0.58, "Löwdin_charge_e": -0.57, "Cl–Ag": {"length_Å": 2.736, "ICOHP_eV": -0.64, "ICOBI": 0.1}}], "lowest_and_highest_added_atom_over_the_starting_top_Å": [1.79, 1.79], "mean_distance_to_the_nearest_like_added_atom_Å": {"Cl": 11.53}, "the_surface's_atoms": [{"atoms": "4 Ag, bonded to 1 Cl of the added atoms", "rise_Å": 0.03, "Bader_charge_e": [-0.02, 0.11], "change_of_Löwdin_charge_e": 0.13, "back_bonds_an_atom": {"before": 8.0, "kept": 8.0}, "kept_back_bonds": {"to": "Ag", "length_Å": [2.87, 2.893], "ICOHP_eV": [-0.65, -0.61], "ICOBI": [0.105, 0.098]}}], "broken_back_bonds_in_the_cell": 0}, "levels_eV": {"work_function_before_and_after": {"r²SCAN+rVV10": [4.28, 4.53], "RPBE": [4.05, 4.31], "rev-vdW-DF2": [4.53, 4.77]}, "its_change": {"r²SCAN+rVV10": 0.25, "RPBE": 0.26, "rev-vdW-DF2": 0.24}}, "other_structures": {"others_that_r²SCAN+rVV10_relaxed_to_within_0.01_to_0.2_eV_a_cell": 0, "some_with_other_sites_or_bonds (which needn't be the next lowest)": [{"r²SCAN+rVV10_energy_above_this_one_eV_a_cell": 0.58, "added_atoms": "1 Cl bonded to 4 Ag. Broken bonds of the surface's own: 8. New ones: 8."}]}, "structure": {"about": "Relaxed in r²SCAN+rVV10, in Cartesian Å, and without its 48 deepest atoms.", "cell": [[11.53, 0.0, 0.0], [0.0, 11.53, 0.0], [0.0, 0.0, 28.0]], "added": ["Cl 8.65 11.53 11.91"], "others": ["Ag 7.17 10.05 10.16", "Ag 7.16 1.48 10.16", "Ag 10.13 10.05 10.16", "Ag 10.13 1.48 10.16", "Ag 1.44 4.32 10.12", "Ag 4.32 4.33 10.12", "Ag 1.44 7.21 10.12", "Ag 4.32 7.21 10.12", "Ag 7.21 4.34 10.11", "Ag 10.09 4.34 10.11", "Ag 1.46 1.44 10.11", "Ag 4.31 1.44 10.11", "Ag 7.21 7.19 10.11", "Ag 10.09 7.19 10.11", "Ag 1.46 10.09 10.11", "Ag 4.31 10.09 10.11", "Ag 5.78 2.87 8.13", "Ag 5.78 8.66 8.13", "Ag 11.52 2.87 8.13", "Ag 11.52 8.66 8.13", "Ag 8.65 2.87 8.13", "Ag 8.65 8.66 8.13", "Ag 11.51 0.00 8.13", "Ag 5.78 0.00 8.13", "Ag 2.88 5.77 8.12", "Ag 5.76 5.77 8.11", "Ag 2.88 2.89 8.11", "Ag 0.01 5.77 8.11", "Ag 2.88 8.64 8.11", "Ag 8.65 11.53 8.10", "Ag 8.65 5.76 8.10", "Ag 2.88 0.00 8.10"]}, "run_times": ["r²SCAN+rVV10 relaxation of the starting surface in our DFT code, with other functionals' single points (80 atoms): 1,541 s on 16 vCPUs (AMD EPYC).", "r²SCAN+rVV10 relaxations of a gas in our DFT code, with other functionals' single points, 6 runs (1 to 2 atoms): 29 to 343 s each on 8 vCPUs (AMD EPYC).", "relaxations with the treatment undone, on the learned potential PET-MAD-S (1.6): 39 s on 32 vCPUs (AMD EPYC).", "r²SCAN+rVV10 relaxations of the surfaces that products leave behind, in our DFT code, with other functionals' single points, 2 runs (79 to 80 atoms): 731 to 2,044 s each on 32 vCPUs (AMD EPYC).", "basin hopping on the learned potentials PET-MAD-XS and PET-MAD-S (1.6), 2 runs (81 atoms): 454 to 831 s each on 16 vCPUs (Intel Xeon).", "r²SCAN+rVV10 relaxations of a coverage's candidates in our DFT code, with other functionals' single points (81 atoms): 1,434 s on 32 vCPUs (AMD EPYC).", "relaxations with a learned potential, and not DFT, 3 runs (81 atoms): 1 s each on one shared H100."]}